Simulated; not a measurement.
{"formula": "Ta2Mn4Al3C3", "space_group": "C2/c", "property": "altermagnetism and spin splitting", "method": {"name": "r²SCAN", "program": "dft", "known_error": "Its classing of a given order agreed with a second analysis for all 137 antiferromagnets in our tests, so it is as sure as the calculated order and structure."}, "notes": ["The values leave out spin–orbit coupling.", "The remaining notes are on the crystal's structure and ground state.", "r²SCAN can give a metal moments that are too large, or that the real one lacks, and can choose the wrong order."], "structure": {"cell": {"a": 8.905, "b": 5.135, "c": 12.844, "beta": 103.23}, "sites": [["Ta", "8f", 0.0475, 0.0878, 0.8914], ["Mn", "8f", 0.1104, 0.4134, 0.0798], ["Mn", "8f", 0.2229, 0.4115, 0.42], ["Al", "4e", 0, 0.4434, 0.25], ["Al", "8f", 0.2352, 0.1482, 0.2493], ["C", "4c", 0.25, 0.25, 0], ["C", "8f", 0.0822, 0.2466, 0.5003]], "relaxed_in": "r²SCAN", "starting_structure": "a calculated one from the Open Quantum Materials Database"}, "values": {"is_altermagnet": false, "largest_spin_moment_within_a_sphere_μB": 2.15, "best_other_order_less_best_altermagnet_meV_per_magnetic_atom": -25}, "ground_state": {"method": "r²SCAN", "program": "dft", "energy_above_hull_meV_per_atom": 84, "magnetic_order": "antiferromagnetic"}, "notes_on_the_results": {"notes": ["In the calculated order, spins are parallel out to 2.60 Å, and opposed in all of the Mn1–Mn2 pairs at 2.64 Å and in all of the Mn1–Mn1 pairs at 2.65 Å. An element's sites are numbered as they come in the structure. The real crystal's pattern can be another.", "It isn't an altermagnet, since a translation takes one spin's atoms to the other's, which makes the two spins' bands the same at every k-point. Of the orders that were searched, the best altermagnet lies 25 meV per Mn higher. That compares the best order of each sort on the structure and k-points of the search's rougher runs, and so leaves out what each gains by relaxing."]}}